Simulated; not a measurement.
{"formula": "C7H12INO", "space_group": "P-1", "property": "Bader charges", "method": {"name": "r²SCAN+rVV10, with Bader's analysis of the density", "program": "our DFT code", "known_error": "In our tests on over 100 crystals, our DFT code's and VASP's mean charges of an element differed by 0.01 e in the median, and by about 0.3 e at most, in perchlorates, where our DFT code's match a calculation with all the electrons."}, "notes": ["Sites are numbered by element in the order of the structure's list, and are given only where an element's atoms differ by 0.05 e or more.", "A Bader charge is not an oxidation state: in a salt it's usually smaller, and in an alloy it also counts how the atoms share the space.", "Our own script averages the atoms' charges, and gives any maximum of the density on a bond between two like atoms of a non-metal or metalloid to those atoms.", "The values leave out spin–orbit coupling.", "The remaining notes are on the crystal's structure and ground state.", "In a crystal of molecules, the gap in r²SCAN+rVV10 was typically 35 to 45% narrower than by G₀W₀ in our tests."], "structure": {"cell": {"a": 4.686, "b": 7.587, "c": 11.885, "alpha": 76.89, "beta": 84.83, "gamma": 80.14}, "sites": [["C", "2i", 0.0109, 0.1804, 0.0982], ["C", "2i", 0.0525, 0.4736, 0.2165], ["C", "2i", 0.103, 0.1491, 0.3552], ["C", "2i", 0.1469, 0.35, 0.3311], ["C", "2i", 0.1526, 0.0019, 0.1763], ["C", "2i", 0.2242, 0.3114, 0.0556], ["C", "2i", 0.2938, 0.0355, 0.2782], ["H", "2i", 0.0662, 0.8525, 0.9773], ["H", "2i", 0.0614, 0.6148, 0.2204], ["H", "2i", -0.0166, 0.917, 0.2085], ["H", "2i", 0.0262, 0.4102, 0.4002], ["H", "2i", 0.1253, 0.8619, 0.6506], ["H", "2i", 0.1773, 0.7556, 0.8565], ["H", "2i", 0.1737, 0.5302, 0.7968], ["H", "2i", 0.1514, 0.0933, 0.4456], ["H", "2i", 0.3145, 0.9269, 0.1251], ["H", "2i", 0.3759, 0.3553, 0.3401], ["H", "2i", 0.3803, 0.5295, 0.0837], ["H", "2i", 0.4945, 0.091, 0.2499], ["O", "2i", 0.3897, 0.2961, 0.9693], ["N", "2i", 0.2365, 0.4393, 0.1158], ["I", "2i", 0.4691, 0.764, 0.3825]], "relaxed_in": "r²SCAN+rVV10", "starting_structure": "a measured one from the Crystallography Open Database"}, "values": {"mean_charges_e": {"C": 0.26, "H": 0.07, "O": -1.26, "N": -1.33, "I": -0.06}, "charges_of_unlike_sites_e": {"C1": -0.01, "C2": 0.37, "C3": 0.02, "C4": 0.02, "C5": 0.02, "C6": 1.5, "C7": -0.12, "H1": 0.06, "H2": 0.04, "H3": 0.02, "H4": 0.02, "H5": 0.0, "H6": 0.02, "H7": 0.04, "H8": 0.04, "H9": 0.07, "H10": 0.0, "H11": 0.5, "H12": 0.04}, "mean_basin_volumes_Å3": {"C": 7.6, "H": 6.0, "O": 17.8, "N": 12.8, "I": 46.2}}, "ground_state": {"method": "r²SCAN+rVV10", "program": "our DFT code", "energy_above_hull_meV_per_atom": 152, "magnetic_order": "none"}, "notes_on_the_results": {"notes": ["The remaining notes are on the crystal's structure and ground state.", "Its volume ends 8% smaller than in the measured structure from which it began. The calculation leaves out thermal and zero-point expansion."]}, "run_times": {"this_property": ["Our DFT code, r²SCAN+rVV10 single point with Bader charges (44 atoms, 120 k-points): 17 s on 16 vCPUs (AMD EPYC)."]}}